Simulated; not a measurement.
{"formula": "Rb2TlPaTe4", "space_group": "P2/m", "property": "spin–orbit splittings at the band edges", "method": {"name": "r²SCAN with spin–orbit coupling", "program": "dft", "known_error": "In our tests on 11 semiconductors with no atom heavier than tellurium, r²SCAN's split-off energies were typically 5% under the measured ones (in Carrier and Wei, arXiv:cond-mat/0403409), while its gaps are usually too narrow, and its spin splittings have had only one test against measurement (Sakano et al., arXiv:1205.3005)."}, "notes": ["The bands, and so the gap, were made self-consistent with spin–orbit coupling, with no atom moved.", "The crystal has an inversion, which with time reversal keeps every level twofold, so no band's spins are split.", "Coordinates of k are in the reciprocal axes of the conventional cell.", "The remaining notes are on the crystal's structure and ground state.", "Few compounds of Pa have been made, so a missing competing phase is likelier than usual.", "The ground state's two gaps alone don't show whether spin–orbit coupling has inverted the bands.", "Without spin–orbit coupling, a narrow gap in r²SCAN+rVV10 of a compound of Sb, Te, Hg or Tl can be too wide as well as too narrow.", "With spin–orbit coupling a gap in r²SCAN+rVV10 is usually too narrow, unless the bands are inverted, so it needn't be nearer the real one than the gap without."], "caution": "Some of these results are doubtful; see the notes after them.", "structure": {"cell": {"a": 8.384, "b": 4.613, "c": 8.562, "beta": 106.89}, "sites": [["Rb", "1a", 0, 0, 0], ["Rb", "1e", 0.5, 0.5, 0], ["Tl", "1f", 0, 0.5, 0.5], ["Pa", "1g", 0.5, 0, 0.5], ["Te", "2m", 0.2735, 0, 0.7039], ["Te", "2n", 0.2911, 0.5, 0.3025]], "relaxed_in": "r²SCAN+rVV10", "starting_structure": "a calculated one from the Alexandria database"}, "values": {"r²SCAN_gap_without_the_coupling_eV": 0.6, "r²SCAN_gap_with_the_coupling_eV": 0.34, "valence_top_at": "zone-boundary point k = (0.5, 0, 0)", "conduction_bottom_at": "zone-boundary point k = (0.5, 0.5, 0)", "valence_spin_splitting_meV": 0, "valence_spin_splitting_coefficient_α_eV_Å": 0, "conduction_spin_splitting_meV": 0, "conduction_spin_splitting_coefficient_α_eV_Å": 0}, "ground_state": {"method": "r²SCAN+rVV10", "program": "dft", "energy_above_hull_meV_per_atom": 1, "magnetic_order": "none"}, "notes_on_the_results": {"notes": ["In so narrow a gap the coupling may have inverted the bands, which this calculation doesn't check.", "Without the coupling, neither edge is a threefold level that lies clear of the other bands, so no split-off energy is given."]}, "run_times": {"this_property": ["r²SCAN single point, 2 runs (8 atoms): 11 s (32 k-points) and 19 s (120 k-points) on 4 vCPUs (Intel Xeon).", "r²SCAN single point with band energies (8 atoms, 72 k-points, bands at 134 k-points): 11 s on 16 vCPUs (Intel Xeon).", "r²SCAN single point with band energies (8 atoms, 72 k-points, bands at 10 k-points): 22 s on 4 vCPUs (Intel Xeon).", "r²SCAN+SOC single point with band energies (8 atoms, 50 k-points, with a search for the band edges over many further k-points): 15 s on 16 vCPUs (AMD EPYC).", "Together these used 10 vCPU-minutes."]}}